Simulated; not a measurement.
{"formula": "NpP2O6F2", "space_group": "C2/m", "property": "effective masses", "method": {"name": "r²SCAN+rVV10 without spin–orbit coupling or phonons, as the bare bands' conductivity masses, averaged over each edge's carriers at 300 K", "program": "The DFT code and BoltzTraP2 26.3.1", "known_error": "We have no test on magnets or on bands as narrow as its electrons', whose masses depend strongly on the functional, and whose real carriers often hop as small polarons."}, "notes": ["The layers lie in the ab plane.", "A carrier's mass is the harmonic mean over directions.", "The distance to the next band is the least at one k-point, among the states within 0.1 eV of the edge.", "The moments are held in their order, which a real crystal may have lost at 300 K. Another order, even of nearly the same energy, can halve or double a heavy mass.", "Values are capped at 50 mₑ. A heavier mass is only rough, and the interpolation's noise can make it far too light.", "In reality an actinide's 5f bands are much changed by spin–orbit coupling and by correlation, which are left out, so the figures for any edge that is made of them are only a rough guide.", "The remaining notes are on the crystal's structure and ground state.", "A partly filled 5f shell has several states in r²SCAN, and a calculation can end in one that is up to 0.1 eV per atom above the lowest, with another gap and another ranking of the magnetic orders. An order of the 5f electrons can distort a crystal far more here than it really does: in our tests it strained a cubic one by 3.5%.", "The ground state's moments on neptunium are the spins alone, without the orbital moments that spin–orbit coupling brings. The real moments on neptunium, and their order, may be quite different, or they may vanish.", "r²SCAN puts the filled 5f levels of neptunium too high and the empty ones too low, so the real gap may be much wider than r²SCAN's, as it was by 1.5 to 2 eV in our tests of three dioxides.", "With spin–orbit coupling a gap in r²SCAN+rVV10 is usually too narrow, so it needn't be nearer the real one than the gap without.", "r²SCAN+rVV10 can choose the wrong magnetic order, or give one to a crystal that really has none."], "caution": "Some of these results are doubtful; see the notes after them.", "values": {"electron_mass_mₑ": 6.5, "electron_masses_by_direction_mₑ": {"along b": 3.3, "along a": 6.5, "along c": "over 50"}, "electron_mass_within_layers_mₑ": 4.4, "electron_density_of_states_mass_mₑ": 10, "effective_density_of_conduction_states_at_300_K_per_cm3": 8.4e+20, "distance_to_the_next_conduction_band_of_its_spin_eV": 0.04, "hole_mass_mₑ": 2.9, "hole_masses_by_direction_mₑ": {"along b": 1.8, "along a": 2.2, "along c": "over 50"}, "hole_mass_within_layers_mₑ": 1.9, "hole_density_of_states_mass_mₑ": 3.8, "effective_density_of_valence_states_at_300_K_per_cm3": 1.8e+20, "distance_to_the_next_valence_band_of_its_spin_eV": 0.17}, "structure": {"cell": {"a": 9.867, "b": 5.745, "c": 5.333, "beta": 90.56}, "sites": [["Np", "2a", 0, 0, 0], ["P", "4i", 0.3259, 0, 0.3003], ["O", "4i", 0.173, 0, 0.2721], ["O", "8j", 0.1092, 0.2795, 0.7955], ["F", "4i", 0.3523, 0, 0.5881]], "relaxed_in": "r²SCAN+rVV10", "starting_structure": "a calculated one, made by putting other elements into a structure from the Materials Project or the Crystallography Open Database and relaxing it with the learned potential PET-OMat"}, "ground_state": {"method": "r²SCAN+rVV10", "program": "dft", "energy_above_hull_meV_per_atom": 0, "magnetic_order": "antiferromagnetic"}, "notes_on_the_results": {"notes": ["Electrons: 3.29 mₑ along b, 6.48 along a and over 9900 along c, with a harmonic mean of 6.54. Within the layers the mass runs from 3.29 mₑ along b to 6.48 along a, with a harmonic mean of 4.36. Their density-of-states mass, with all bands and valleys, is 10.4 mₑ. At the edge's own wavevector, the next band of its spin lies 0.21 eV higher. Among the states within 0.1 eV of the edge, that vertical distance falls to about 0.04 eV.", "Holes: 1.75 mₑ along b, 2.19 along a and over 55000 along c, with a harmonic mean of 2.92. Within the layers the mass runs from 1.75 mₑ along b to 2.19 along a, with a harmonic mean of 1.94. Their density-of-states mass, with all bands and valleys, is 3.78 mₑ. At the edge's own wavevector, the next band of its spin lies 0.29 eV lower. Among the states within 0.1 eV of the edge, that vertical distance falls to about 0.17 eV.", "The gap of these bands, 1.56 eV, is well under HSE06's, 3.66, so their edges may be other states than the real ones, or have other shapes.", "The magnetic cell is twice as large as the crystal's primitive cell. That folds the bands, so the next band can be the same one, brought from another wavevector.", "The remaining notes are on the crystal's structure and ground state.", "The crystal's relaxation began in space group P-3m1 with 11 atoms in the primitive cell, and didn't keep that symmetry."]}, "run_times": {"this_property": ["r²SCAN+rVV10 single point with band energies, 5 runs (22 atoms, 128 k-points, spin-polarised): from 2.2 min (bands at 53 k-points) to 3.5 min (bands at 320 k-points) on 16 vCPUs (AMD EPYC), summing to 14 min.", "BoltzTraP2, band interpolation and Boltzmann transport (22 atoms, 16 bands, 432 irreducible k-points): 8 s on 4 vCPUs (Intel Xeon).", "Together these used 3.9 vCPU-hours."]}}